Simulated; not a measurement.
{"formula": "EuPd2Pt3", "space_group": "P6/mmm", "property": "electric field gradients and quadrupole couplings", "method": {"name": "r²SCAN", "program": "our DFT code", "known_error": "These runs use our DFT code's usual PAW data, as the ground state did."}, "notes": ["The gradients are for atoms at rest. Vzz is the tensor's principal value of largest size. A coupling is the size of eQVzz/h, for the isotope's tabulated quadrupole moment Q (Stone, IAEA, INDC(NDS)-0833, 2021).", "Spin–orbit coupling is left out, which can move the gradients at and beside Eu and Pt. In our tests it moved some heavy elements' by next to nothing, and Bi's in Bi₂Se₃ by over half.", "We haven't compared a gradient at Eu with measurement, so the known error doesn't cover it.", "We haven't compared a gradient at Pt with measurement, so the known error doesn't cover it.", "The gradients are those of the magnetic state, whose order, uneven filling of the orbitals or slight distortion can give a site a gradient or an asymmetry that the structure's symmetry forbids. Where it makes a site's atoms differ, the largest is given. An NQR line leaves out the hyperfine field of that order, which would split it.", "The remaining notes are on the crystal's structure and ground state.", "r²SCAN puts Eu's filled 4f levels too high, which narrows the gap of a compound of divalent Eu or closes it, and its volume can be 5% too small. It also binds trivalent Eu too weakly, by about 0.6 eV for each Eu atom beyond its usual error, in our test against measurement.", "r²SCAN can choose the wrong magnetic order in a metal."], "caution": "Some of these results are doubtful; see the notes after them.", "values": {"sites": {"Eu": {"Vzz_1e21_V_per_m2": -3.7, "asymmetry": 0.4, "isotope": "151Eu", "quadrupole_coupling_size_MHz": 80.7, "highest_NQR_line_MHz": 23.5}, "Pd": {"Vzz_1e21_V_per_m2": -4.26, "asymmetry": 0.04, "isotope": "105Pd", "quadrupole_coupling_size_MHz": 68.1, "highest_NQR_line_MHz": 20.4}, "Pt": {"Vzz_1e21_V_per_m2": -14.3, "asymmetry": 0.78, "Vzz_axis": "at right angles to c"}}}, "structure": {"cell": {"a": 5.352, "c": 4.419}, "sites": [["Eu", "1a", 0, 0, 0], ["Pd", "2c", "1/3", "2/3", 0], ["Pt", "3g", 0.5, 0, 0.5]], "relaxed_in": "r²SCAN", "starting_structure": "a calculated one from the Open Quantum Materials Database"}, "ground_state": {"method": "r²SCAN", "program": "our DFT code", "energy_above_hull_meV_per_atom": 0, "magnetic_order": "antiferromagnetic", "kind_of_order_is_decided_in_this_method": false}, "notes_on_the_results": {"notes": ["By Löwdin's projections in our DFT code, Pt's d orbitals hold 8.96 electrons, and dxy + dx²−y² − (dxz + dyz)/2 − dz² is +0.20, with z along the axis of Vzz. These counts move charge from anions to cations, so they compare only between sites with like neighbours, and to about 0.03 electron. A positive imbalance makes Vzz more positive, but uneven p orbitals, which aren't counted, often outweigh it.", "The gradient at Pd and Pt is what is left of large parts that cancel. In our repeats of gradients over 0.3 × 10²¹ V/m² that passed our other checks, our DFT code's and VASP's sizes differed by over a quarter at 3 of 36 sites of Pd.", "At Eu and Pd, a coarser mesh of k-points may change the gradient by up to a quarter, or by 0.04 × 10²¹ V/m² where it is small.", "The remaining notes are on the crystal's structure and ground state.", "The magnetic order is undecided, since the lowest states are too close to rank with confidence."]}, "run_times": {"this_property": ["Our DFT code, r²SCAN single point with electric field gradients (12 atoms, 1,008 k-points, spin-polarised): 1.9 min on 16 vCPUs (Intel Xeon).", "Our DFT code, r²SCAN single point with electric field gradients on a coarser k-mesh as a check (12 atoms, 500 k-points, spin-polarised): 50 s on 16 vCPUs (Intel Xeon).", "Our DFT code, r²SCAN single point (12 atoms, 600 k-points, spin-polarised): 3.6 min on 16 vCPUs (Intel Xeon).", "Together these used 1.7 vCPU-hours."]}}